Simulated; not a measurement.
{"series": "on amorphous SiO₂ with 4.1 OH per nm²: first a precursor of Si binds at O–H and loses NMe₂ as HNMe₂; and in this step the grafted group loses NMe₂ as HNMe₂ to another O–H", "what_changes": "the rest of the precursor", "about": "These values are gathered from the members' own records, and the series may have further members that aren't given here. A pair of members is compared in the methods that have both. The methods disagree on it if two put it in opposite orders, each by more than any stated margin, and it's otherwise too close to tell if one is within that margin. Signs are counted likewise. A percentage is null where the mean size is within the margin. Agreement between methods doesn't show that they're right.", "quantities": [{"quantity": "the barrier from the lowest earlier minimum on the surface to the saddle, in eV", "methods_and_checks": [{"for": ["Si(NMe₂)₄"], "about": "Plane-wave PAW DFT on slabs in VASP 6.6.1, with no zero-point terms. A learned potential proposed the structures, r²SCAN+rVV10 converged them, and any other method is a single point on those. This sort of step missed our check against measurements. Against 4 measured apparent activation energies, of silanes with silica's OH and of water with Al–CH₃, with zero-point terms added, r²SCAN+rVV10 was off by 0.27 eV on average (31% of their mean size), and too low in 2. On the same structures the error was 0.26 eV (30%) in HSE06-D3(BJ), 0.28 eV (33%) in rev-vdW-DF2, 0.48 eV (56%) in RPBE. Of 5 differences over 0.3 eV between those cases, r²SCAN+rVV10 had the right sign in 3, and was off by 0.45 eV (55%) on average. One reference was measured in supercritical CO₂, and one is our slope through two measured rates. No barrier of a metal precursor, or on a nitride, was checked. As a rough test of energies, one molecule's ligand exchanges in r²SCAN+rVV10 released this share of a whole cycle's measured heat, which includes the film's condensation: 72% for Al₂O₃. These checks, and any counts of repeated searches, are from calculations in our DFT code, another code. On our DFT code's structures for 81 cases, VASP's barriers and energies differed from that code's by a mean 0.016 eV in r²SCAN+rVV10 (1.4% of their mean size), by 0.009 eV or less in HSE06-D3(BJ) and RPBE (under 1%), and by 0.031 eV in rev-vdW-DF2 (3%). In the 38 quickest of 64 cases that were repeated whole, r²SCAN+rVV10's values differed by a median 0.013 eV (1%). But three of those searches ended with another path or site, and had values up to fourfold, or 1.5 eV, apart. RPBE has no dispersion term, so can put a state that dispersion binds, as it does a large adsorbed molecule, far too high. The methods' agreement is therefore also counted without it."}, {"for": ["SiH₂(NMe₂)₂", "SiMe(NMe₂)₃"], "about": "Plane-wave PAW DFT on slabs in VASP 6.6.1, with no zero-point terms. A learned potential proposed the structures, r²SCAN+rVV10 converged them, and any other method is a single point on those. This sort of step missed our check against measurements. Against 4 measured apparent activation energies, of silanes with silica's OH and of water with Al–CH₃, with zero-point terms added, r²SCAN+rVV10 was off by 0.27 eV on average (31% of their mean size), and too low in 2. On the same structures the error was 0.26 eV (30%) in HSE06-D3(BJ), 0.28 eV (33%) in rev-vdW-DF2, 0.48 eV (56%) in RPBE. Of 5 differences over 0.3 eV between those cases, r²SCAN+rVV10 had the right sign in 3, and was off by 0.45 eV (55%) on average. One reference was measured in supercritical CO₂, and one is our slope through two measured rates. No barrier of a metal precursor, or on a nitride, was checked. As a rough test of energies, one molecule's ligand exchanges in r²SCAN+rVV10 released this share of a whole cycle's measured heat, which includes the film's condensation: 72% for Al₂O₃. These checks, and any counts of repeated searches, are from calculations in our DFT code, another code. On our DFT code's structures for 81 cases, VASP's barriers and energies differed from that code's by a mean 0.016 eV in r²SCAN+rVV10 (1.4% of their mean size), by 0.009 eV or less in HSE06-D3(BJ) and RPBE (under 1%), and by 0.031 eV in rev-vdW-DF2 (3%). In the 38 quickest of 64 cases that were repeated whole, r²SCAN+rVV10's values differed by a median 0.013 eV (1%). But three of those searches ended with another path or site, and had values up to fourfold, or 1.5 eV, apart. RPBE has no dispersion term, so can put a state that dispersion binds, as it does a large adsorbed molecule, far too high. The methods' agreement is therefore also counted without it. A value “on a cluster” is a hybrid's on the slab, corrected to the named method on a cluster that is cut from it, and so isn't independent of that hybrid's."}], "members": [{"member": "Si(NMe₂)₄", "note": "Its own record lists a doubt. Its first exchange was kept to paired silanols, and so may be at another site than that exchange's own record has. It lies at whichever site of one amorphous patch its own search chose, so a difference from another member can be that of their sites.", "r²SCAN+rVV10": 1.32, "HSE06-D3(BJ)": 1.44, "rev-vdW-DF2": 1.28, "RPBE": 1.32}, {"member": "SiH₂(NMe₂)₂", "note": "Its first exchange was kept to paired silanols, and so may be at another site than that exchange's own record has. It lies at whichever site of one amorphous patch its own search chose, so a difference from another member can be that of their sites.", "r²SCAN+rVV10": 0.38, "CCSD(T) on a cluster": 0.44, "HSE06-D3(BJ)": 0.44, "rev-vdW-DF2": 0.36, "RPBE": 0.5, "ωB97M-V on a cluster": 0.42}, {"member": "SiMe(NMe₂)₃", "note": "Its own record lists a doubt. Its first exchange was kept to paired silanols, and so may be at another site than that exchange's own record has. It lies at whichever site of one amorphous patch its own search chose, so a difference from another member can be that of their sites.", "r²SCAN+rVV10": 0.93, "CCSD(T) on a cluster": 1.02, "HSE06-D3(BJ)": 1.05, "rev-vdW-DF2": 0.91, "RPBE": 0.93, "ωB97M-V on a cluster": 0.98}], "agreement": {"margin": 0.03, "all methods but RPBE and CCSD(T) on a cluster and ωB97M-V on a cluster": {"on_each_member's_sign": {"agree": 3, "disagree": 0}, "on_each_pair's_order": {"agree": 3, "disagree": 0}}, "all methods": {"on_each_member's_sign": {"agree": 3, "disagree": 0}, "on_each_pair's_order": {"agree": 3, "disagree": 0}}, "HSE06-D3(BJ) against r²SCAN+rVV10": {"on_each_member's_sign": {"agree": 3, "disagree": 0}, "on_each_pair's_order": {"agree": 3, "disagree": 0}, "mean_difference": 0.1, "mean_absolute_difference_as_percent_of_the_mean_size": 11.4, "mean_absolute_difference_in_changes_between_members_as_percent_of_their_mean_size": 6.4}, "rev-vdW-DF2 against r²SCAN+rVV10": {"on_each_member's_sign": {"agree": 3, "disagree": 0}, "on_each_pair's_order": {"agree": 3, "disagree": 0}, "mean_difference": -0.0267, "mean_absolute_difference_as_percent_of_the_mean_size": 3.0, "mean_absolute_difference_in_changes_between_members_as_percent_of_their_mean_size": 2.1}, "RPBE against r²SCAN+rVV10": {"on_each_member's_sign": {"agree": 3, "disagree": 0}, "on_each_pair's_order": {"agree": 3, "disagree": 0}, "mean_difference": 0.04, "mean_absolute_difference_as_percent_of_the_mean_size": 4.6, "mean_absolute_difference_in_changes_between_members_as_percent_of_their_mean_size": 12.8}, "CCSD(T) on a cluster against r²SCAN+rVV10": {"on_each_member's_sign": {"agree": 2, "disagree": 0}, "on_each_pair's_order": {"agree": 1, "disagree": 0}, "mean_difference": 0.075, "mean_absolute_difference_as_percent_of_the_mean_size": 11.5, "mean_absolute_difference_in_changes_between_members_as_percent_of_their_mean_size": 5.5}, "ωB97M-V on a cluster against r²SCAN+rVV10": {"on_each_member's_sign": {"agree": 2, "disagree": 0}, "on_each_pair's_order": {"agree": 1, "disagree": 0}, "mean_difference": 0.045, "mean_absolute_difference_as_percent_of_the_mean_size": 6.9, "mean_absolute_difference_in_changes_between_members_as_percent_of_their_mean_size": 1.8}}}, {"quantity": "the largest rise on the whole way from the reactants to the products, any desorption included, in eV", "methods_and_checks": [{"for": ["Si(NMe₂)₄"], "about": "Plane-wave PAW DFT on slabs in VASP 6.6.1, with no zero-point terms. A learned potential proposed the structures, r²SCAN+rVV10 converged them, and any other method is a single point on those. This sort of step missed our check against measurements. Against 4 measured apparent activation energies, of silanes with silica's OH and of water with Al–CH₃, with zero-point terms added, r²SCAN+rVV10 was off by 0.27 eV on average (31% of their mean size), and too low in 2. On the same structures the error was 0.26 eV (30%) in HSE06-D3(BJ), 0.28 eV (33%) in rev-vdW-DF2, 0.48 eV (56%) in RPBE. Of 5 differences over 0.3 eV between those cases, r²SCAN+rVV10 had the right sign in 3, and was off by 0.45 eV (55%) on average. One reference was measured in supercritical CO₂, and one is our slope through two measured rates. No barrier of a metal precursor, or on a nitride, was checked. As a rough test of energies, one molecule's ligand exchanges in r²SCAN+rVV10 released this share of a whole cycle's measured heat, which includes the film's condensation: 72% for Al₂O₃. These checks, and any counts of repeated searches, are from calculations in our DFT code, another code. On our DFT code's structures for 81 cases, VASP's barriers and energies differed from that code's by a mean 0.016 eV in r²SCAN+rVV10 (1.4% of their mean size), by 0.009 eV or less in HSE06-D3(BJ) and RPBE (under 1%), and by 0.031 eV in rev-vdW-DF2 (3%). In the 38 quickest of 64 cases that were repeated whole, r²SCAN+rVV10's values differed by a median 0.013 eV (1%). But three of those searches ended with another path or site, and had values up to fourfold, or 1.5 eV, apart. RPBE has no dispersion term, so can put a state that dispersion binds, as it does a large adsorbed molecule, far too high. The methods' agreement is therefore also counted without it."}, {"for": ["SiH₂(NMe₂)₂", "SiMe(NMe₂)₃"], "about": "Plane-wave PAW DFT on slabs in VASP 6.6.1, with no zero-point terms. A learned potential proposed the structures, r²SCAN+rVV10 converged them, and any other method is a single point on those. This sort of step missed our check against measurements. Against 4 measured apparent activation energies, of silanes with silica's OH and of water with Al–CH₃, with zero-point terms added, r²SCAN+rVV10 was off by 0.27 eV on average (31% of their mean size), and too low in 2. On the same structures the error was 0.26 eV (30%) in HSE06-D3(BJ), 0.28 eV (33%) in rev-vdW-DF2, 0.48 eV (56%) in RPBE. Of 5 differences over 0.3 eV between those cases, r²SCAN+rVV10 had the right sign in 3, and was off by 0.45 eV (55%) on average. One reference was measured in supercritical CO₂, and one is our slope through two measured rates. No barrier of a metal precursor, or on a nitride, was checked. As a rough test of energies, one molecule's ligand exchanges in r²SCAN+rVV10 released this share of a whole cycle's measured heat, which includes the film's condensation: 72% for Al₂O₃. These checks, and any counts of repeated searches, are from calculations in our DFT code, another code. On our DFT code's structures for 81 cases, VASP's barriers and energies differed from that code's by a mean 0.016 eV in r²SCAN+rVV10 (1.4% of their mean size), by 0.009 eV or less in HSE06-D3(BJ) and RPBE (under 1%), and by 0.031 eV in rev-vdW-DF2 (3%). In the 38 quickest of 64 cases that were repeated whole, r²SCAN+rVV10's values differed by a median 0.013 eV (1%). But three of those searches ended with another path or site, and had values up to fourfold, or 1.5 eV, apart. RPBE has no dispersion term, so can put a state that dispersion binds, as it does a large adsorbed molecule, far too high. The methods' agreement is therefore also counted without it. A value “on a cluster” is a hybrid's on the slab, corrected to the named method on a cluster that is cut from it, and so isn't independent of that hybrid's."}], "members": [{"member": "Si(NMe₂)₄", "note": "Its own record lists a doubt. Its first exchange was kept to paired silanols, and so may be at another site than that exchange's own record has. It lies at whichever site of one amorphous patch its own search chose, so a difference from another member can be that of their sites.", "r²SCAN+rVV10": 1.32, "HSE06-D3(BJ)": 1.44, "rev-vdW-DF2": 1.28, "RPBE": 1.32}, {"member": "SiH₂(NMe₂)₂", "note": "Its first exchange was kept to paired silanols, and so may be at another site than that exchange's own record has. It lies at whichever site of one amorphous patch its own search chose, so a difference from another member can be that of their sites.", "r²SCAN+rVV10": 0.7, "CCSD(T) on a cluster": 0.65, "HSE06-D3(BJ)": 0.67, "rev-vdW-DF2": 0.68, "RPBE": 0.5, "ωB97M-V on a cluster": 0.68}, {"member": "SiMe(NMe₂)₃", "note": "Its own record lists a doubt. Its first exchange was kept to paired silanols, and so may be at another site than that exchange's own record has. It lies at whichever site of one amorphous patch its own search chose, so a difference from another member can be that of their sites.", "r²SCAN+rVV10": 0.93, "CCSD(T) on a cluster": 1.02, "HSE06-D3(BJ)": 1.05, "rev-vdW-DF2": 0.91, "RPBE": 0.93, "ωB97M-V on a cluster": 0.98}], "agreement": {"margin": 0.03, "all methods but RPBE and CCSD(T) on a cluster and ωB97M-V on a cluster": {"on_each_member's_sign": {"agree": 3, "disagree": 0}, "on_each_pair's_order": {"agree": 3, "disagree": 0}}, "all methods": {"on_each_member's_sign": {"agree": 3, "disagree": 0}, "on_each_pair's_order": {"agree": 3, "disagree": 0}}, "HSE06-D3(BJ) against r²SCAN+rVV10": {"on_each_member's_sign": {"agree": 3, "disagree": 0}, "on_each_pair's_order": {"agree": 3, "disagree": 0}, "mean_difference": 0.07, "mean_absolute_difference_as_percent_of_the_mean_size": 9.2, "mean_absolute_difference_in_changes_between_members_as_percent_of_their_mean_size": 24.2}, "rev-vdW-DF2 against r²SCAN+rVV10": {"on_each_member's_sign": {"agree": 3, "disagree": 0}, "on_each_pair's_order": {"agree": 3, "disagree": 0}, "mean_difference": -0.0267, "mean_absolute_difference_as_percent_of_the_mean_size": 2.7, "mean_absolute_difference_in_changes_between_members_as_percent_of_their_mean_size": 3.2}, "RPBE against r²SCAN+rVV10": {"on_each_member's_sign": {"agree": 3, "disagree": 0}, "on_each_pair's_order": {"agree": 3, "disagree": 0}, "mean_difference": -0.0667, "mean_absolute_difference_as_percent_of_the_mean_size": 6.8, "mean_absolute_difference_in_changes_between_members_as_percent_of_their_mean_size": 32.3}, "CCSD(T) on a cluster against r²SCAN+rVV10": {"on_each_member's_sign": {"agree": 2, "disagree": 0}, "on_each_pair's_order": {"agree": 1, "disagree": 0}, "mean_difference": 0.02, "mean_absolute_difference_as_percent_of_the_mean_size": 8.6, "mean_absolute_difference_in_changes_between_members_as_percent_of_their_mean_size": 60.9}, "ωB97M-V on a cluster against r²SCAN+rVV10": {"on_each_member's_sign": {"agree": 2, "disagree": 0}, "on_each_pair's_order": {"agree": 1, "disagree": 0}, "mean_difference": 0.015, "mean_absolute_difference_as_percent_of_the_mean_size": 4.3, "mean_absolute_difference_in_changes_between_members_as_percent_of_their_mean_size": 30.4}}}, {"quantity": "the reaction energy, in eV", "methods_and_checks": [{"for": ["Si(NMe₂)₄"], "about": "Plane-wave PAW DFT on slabs in VASP 6.6.1, with no zero-point terms. A learned potential proposed the structures, r²SCAN+rVV10 converged them, and any other method is a single point on those. This sort of step missed our check against measurements. Against 4 measured apparent activation energies, of silanes with silica's OH and of water with Al–CH₃, with zero-point terms added, r²SCAN+rVV10 was off by 0.27 eV on average (31% of their mean size), and too low in 2. On the same structures the error was 0.26 eV (30%) in HSE06-D3(BJ), 0.28 eV (33%) in rev-vdW-DF2, 0.48 eV (56%) in RPBE. Of 5 differences over 0.3 eV between those cases, r²SCAN+rVV10 had the right sign in 3, and was off by 0.45 eV (55%) on average. One reference was measured in supercritical CO₂, and one is our slope through two measured rates. No barrier of a metal precursor, or on a nitride, was checked. As a rough test of energies, one molecule's ligand exchanges in r²SCAN+rVV10 released this share of a whole cycle's measured heat, which includes the film's condensation: 72% for Al₂O₃. These checks, and any counts of repeated searches, are from calculations in our DFT code, another code. On our DFT code's structures for 81 cases, VASP's barriers and energies differed from that code's by a mean 0.016 eV in r²SCAN+rVV10 (1.4% of their mean size), by 0.009 eV or less in HSE06-D3(BJ) and RPBE (under 1%), and by 0.031 eV in rev-vdW-DF2 (3%). In the 38 quickest of 64 cases that were repeated whole, r²SCAN+rVV10's values differed by a median 0.013 eV (1%). But three of those searches ended with another path or site, and had values up to fourfold, or 1.5 eV, apart. RPBE has no dispersion term, so can put a state that dispersion binds, as it does a large adsorbed molecule, far too high. The methods' agreement is therefore also counted without it."}, {"for": ["SiH₂(NMe₂)₂", "SiMe(NMe₂)₃"], "about": "Plane-wave PAW DFT on slabs in VASP 6.6.1, with no zero-point terms. A learned potential proposed the structures, r²SCAN+rVV10 converged them, and any other method is a single point on those. This sort of step missed our check against measurements. Against 4 measured apparent activation energies, of silanes with silica's OH and of water with Al–CH₃, with zero-point terms added, r²SCAN+rVV10 was off by 0.27 eV on average (31% of their mean size), and too low in 2. On the same structures the error was 0.26 eV (30%) in HSE06-D3(BJ), 0.28 eV (33%) in rev-vdW-DF2, 0.48 eV (56%) in RPBE. Of 5 differences over 0.3 eV between those cases, r²SCAN+rVV10 had the right sign in 3, and was off by 0.45 eV (55%) on average. One reference was measured in supercritical CO₂, and one is our slope through two measured rates. No barrier of a metal precursor, or on a nitride, was checked. As a rough test of energies, one molecule's ligand exchanges in r²SCAN+rVV10 released this share of a whole cycle's measured heat, which includes the film's condensation: 72% for Al₂O₃. These checks, and any counts of repeated searches, are from calculations in our DFT code, another code. On our DFT code's structures for 81 cases, VASP's barriers and energies differed from that code's by a mean 0.016 eV in r²SCAN+rVV10 (1.4% of their mean size), by 0.009 eV or less in HSE06-D3(BJ) and RPBE (under 1%), and by 0.031 eV in rev-vdW-DF2 (3%). In the 38 quickest of 64 cases that were repeated whole, r²SCAN+rVV10's values differed by a median 0.013 eV (1%). But three of those searches ended with another path or site, and had values up to fourfold, or 1.5 eV, apart. RPBE has no dispersion term, so can put a state that dispersion binds, as it does a large adsorbed molecule, far too high. The methods' agreement is therefore also counted without it. A value “on a cluster” is a hybrid's on the slab, corrected to the named method on a cluster that is cut from it, and so isn't independent of that hybrid's."}], "members": [{"member": "Si(NMe₂)₄", "note": "Its own record lists a doubt. Its first exchange was kept to paired silanols, and so may be at another site than that exchange's own record has. It lies at whichever site of one amorphous patch its own search chose, so a difference from another member can be that of their sites.", "r²SCAN+rVV10": 0.41, "HSE06-D3(BJ)": 0.42, "rev-vdW-DF2": 0.44, "RPBE": -0.34}, {"member": "SiH₂(NMe₂)₂", "note": "Its first exchange was kept to paired silanols, and so may be at another site than that exchange's own record has. It lies at whichever site of one amorphous patch its own search chose, so a difference from another member can be that of their sites.", "r²SCAN+rVV10": 0.23, "CCSD(T) on a cluster": 0.19, "HSE06-D3(BJ)": 0.25, "rev-vdW-DF2": 0.27, "RPBE": -0.18, "ωB97M-V on a cluster": 0.22}, {"member": "SiMe(NMe₂)₃", "note": "Its own record lists a doubt. Its first exchange was kept to paired silanols, and so may be at another site than that exchange's own record has. It lies at whichever site of one amorphous patch its own search chose, so a difference from another member can be that of their sites.", "r²SCAN+rVV10": 0.39, "CCSD(T) on a cluster": 0.37, "HSE06-D3(BJ)": 0.41, "rev-vdW-DF2": 0.42, "RPBE": -0.35, "ωB97M-V on a cluster": 0.38}], "agreement": {"margin": 0.03, "all methods but RPBE and CCSD(T) on a cluster and ωB97M-V on a cluster": {"on_each_member's_sign": {"agree": 3, "disagree": 0}, "on_each_pair's_order": {"agree": 2, "disagree": 0, "too_close_to_tell": 1}}, "all methods": {"on_each_member's_sign": {"agree": 0, "disagree": 3}, "on_each_pair's_order": {"agree": 0, "disagree": 2, "too_close_to_tell": 1}}, "HSE06-D3(BJ) against r²SCAN+rVV10": {"on_each_member's_sign": {"agree": 3, "disagree": 0}, "on_each_pair's_order": {"agree": 2, "disagree": 0, "too_close_to_tell": 1}, "mean_difference": 0.0167, "mean_absolute_difference_as_percent_of_the_mean_size": 4.9, "mean_absolute_difference_in_changes_between_members_as_percent_of_their_mean_size": 5.6}, "rev-vdW-DF2 against r²SCAN+rVV10": {"on_each_member's_sign": {"agree": 3, "disagree": 0}, "on_each_pair's_order": {"agree": 2, "disagree": 0, "too_close_to_tell": 1}, "mean_difference": 0.0333, "mean_absolute_difference_as_percent_of_the_mean_size": 9.7, "mean_absolute_difference_in_changes_between_members_as_percent_of_their_mean_size": 5.6}, "RPBE against r²SCAN+rVV10": {"on_each_member's_sign": {"agree": 0, "disagree": 3}, "on_each_pair's_order": {"agree": 0, "disagree": 2, "too_close_to_tell": 1}, "mean_difference": -0.633, "mean_absolute_difference_as_percent_of_the_mean_size": 184.5, "mean_absolute_difference_in_changes_between_members_as_percent_of_their_mean_size": 188.9}, "CCSD(T) on a cluster against r²SCAN+rVV10": {"on_each_member's_sign": {"agree": 2, "disagree": 0}, "on_each_pair's_order": {"agree": 1, "disagree": 0}, "mean_difference": -0.03, "mean_absolute_difference_as_percent_of_the_mean_size": 9.7, "mean_absolute_difference_in_changes_between_members_as_percent_of_their_mean_size": 12.5}, "ωB97M-V on a cluster against r²SCAN+rVV10": {"on_each_member's_sign": {"agree": 2, "disagree": 0}, "on_each_pair's_order": {"agree": 1, "disagree": 0}, "mean_difference": -0.01, "mean_absolute_difference_as_percent_of_the_mean_size": 3.2, "mean_absolute_difference_in_changes_between_members_as_percent_of_their_mean_size": 0.0}}}]}